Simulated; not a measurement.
{"material": "amorphous Mg₀.₆Ca₀.₄O₁ on 4H-SiC", "family": "amorphous insulators on GaN and silicon carbide", "design": {"channel": "4H-SiC", "host": "Mg", "guest": "Ca", "share": 0.4, "nitrogen": 0}, "what": "one periodic stack of amorphous Mg₀.₆Ca₀.₄O₁ and 4H-SiC(0001), with two interfaces", "formula": "Ca23Mg34C120H24O69Si120", "method": "Quenched from the melt with the learned potential PET-MAD, and partly relaxed in r²SCAN with the channel's inner planes held. The barriers use this stack's line-up, HSE06 edges for the channel, and dielectric-dependent PBE0 edges for the vibrating glass. The channel is two mirrored halves, whose backs are capped with hydrogen and face each other across a gap.", "check_against_measurements": {"summary": "Barriers for holes were compared with 18 photoemission values from three groups, mostly of simple oxides on GaN. A change of insulator within one group's values was 0.63 eV off, against 1.03 eV for predicting no change, but among the metal oxides alone it was hardly better than predicting no change. Barriers for electrons failed the same check (1.6 eV off, no better than no change), and oxynitrides, the interface's own dipole and the other properties are unchecked.", "properties": {"barrier for holes": {"bar": "missed, with an error in a change of 0.63 eV, where 0.5 was allowed and predicting no change gives 1.03", "least_change_taken_as_resolved": "0.65 eV"}}, "failed": {"barrier for electrons": "an error in a change of 1.63 eV, against a bar of 0.50 and 1.60 for predicting no change"}}, "known_limit": "Against 12 measured cases on GaN and SiC, ten of this method's conduction edges were within about 0.8 eV, as often high as low. MgO's was about 3 eV too low, and that of an oxide of Al and Ti 1.5 eV too high. So a change in the barrier for electrons between insulators was no better than predicting none.", "caveats": ["By our own rule, a cell is partly crystallised if its cations' strongest Bragg peak is over half a perfect crystal's. Glassy ones have 0.15 to 0.4 of it, and some lie between.", "The hybrid's gaps of these glasses can miss those of real films by about 2 eV either way. Silica's is 9.9 eV against a measured 8.9 (Afanas'ev and Stesmans, 2000), and MgO's barriers on GaN are 2.3 eV for holes and 0.1 for electrons, against a measured 1.2 and 2.8 (Supardan and colleagues, 2019)."], "why_null": "On GaN, this method put the conduction edge about 3 eV too low for MgO, and 1.5 eV too high for an oxide of Al and Ti, so it gives no barrier for electrons for insulators like those.", "quench_ps": 13.8, "partly_crystallised": false, "strongest_bragg_peak_of_the_cations": 0.363, "barriers_ev": {"electrons": null, "holes": 2.431}, "r2scan_gap_at_one_k_point_ev": 1.262, "largest_force_left_ev_angstrom": 0.27, "structure_from_learned_potential": {"lattice_angstrom": [[9.228, 5.328, 0.0], [-9.228, 5.328, 0.0], [0.0, 0.0, 48.628]], "sites_fractional": [["Si", 0.0002, 0.5008, 0.5645], ["Si", 0.1663, 0.8361, 0.5642], ["Si", 0.0008, 0.0028, 0.5647], ["Si", 0.1652, 0.3348, 0.5644], ["Si", 0.3384, 0.6729, 0.5639], ["Si", 0.3311, 0.1704, 0.564], ["Si", 0.5039, 0.5056, 0.5634], ["Si", 0.6694, 0.8388, 0.5636], ["Si", 0.5045, 0.0047, 0.564], ["Si", 0.6693, 0.3347, 0.5643], ["Si", 0.8352, 0.6685, 0.5641], ["Si", 0.8355, 0.1709, 0.5646], ["C", 0.168, 0.6689, 0.5516], ["C", 0.335, 0.0035, 0.5516], ["C", 0.1658, 0.169, 0.5508], ["C", 0.3342, 0.5024, 0.5514], ["C", 0.5028, 0.8378, 0.5505], ["C", 0.5016, 0.3357, 0.5515], ["C", 0.6699, 0.6714, 0.5508], ["C", 0.8356, 0.0042, 0.5511], ["C", 0.6692, 0.1698, 0.5508], ["C", 0.8344, 0.5018, 0.5511], ["C", 0.0004, 0.8359, 0.5511], ["C", 0.0008, 0.336, 0.551], ["Si", 0.1667, 0.6669, 0.5123], ["Si", 0.3335, 0.0005, 0.5123], ["Si", 0.1662, 0.1669, 0.512], ["Si", 0.3331, 0.5002, 0.5122], ["Si", 0.5004, 0.8341, 0.5118], ["Si", 0.5003, 0.3335, 0.5122], ["Si", 0.6674, 0.6676, 0.5119], ["Si", 0.8338, 0.0009, 0.5121], ["Si", 0.6672, 0.1672, 0.512], ["Si", 0.8335, 0.5002, 0.5121], ["Si", 0.9999, 0.8338, 0.5121], ["Si", 0.0, 0.3337, 0.5121], ["C", 0.1667, 0.5, 0.4989], ["C", 0.3333, 0.8333, 0.4989], ["C", 0.1667, 1.0, 0.4989], ["C", 0.3333, 0.3333, 0.4989], ["C", 0.5, 0.6667, 0.4989], ["C", 0.5, 0.1667, 0.4989], ["C", 0.6667, 0.5, 0.4989], ["C", 0.8333, 0.8333, 0.4989], ["C", 0.6667, 1.0, 0.4989], ["C", 0.8333, 0.3333, 0.4989], ["C", 0.0, 0.6667, 0.4989], ["C", 0.0, 0.1667, 0.4989], ["Si", 0.1667, 0.5, 0.46], ["Si", 0.3333, 0.8333, 0.46], ["Si", 0.1667, 1.0, 0.46], ["Si", 0.3333, 0.3333, 0.46], ["Si", 0.5, 0.6667, 0.46], ["Si", 0.5, 0.1667, 0.46], ["Si", 0.6667, 0.5, 0.46], ["Si", 0.8333, 0.8333, 0.46], ["Si", 0.6667, 1.0, 0.46], ["Si", 0.8333, 0.3333, 0.46], ["Si", 0.0, 0.6667, 0.46], ["Si", 0.0, 0.1667, 0.46], ["C", 0.1667, 0.6667, 0.447], ["C", 0.3333, 0.0, 0.447], ["C", 0.1667, 0.1667, 0.447], ["C", 0.3333, 0.5, 0.447], ["C", 0.5, 0.8333, 0.447], ["C", 0.5, 0.3333, 0.447], ["C", 0.6667, 0.6667, 0.447], ["C", 0.8333, 0.0, 0.447], ["C", 0.6667, 0.1667, 0.447], ["C", 0.8333, 0.5, 0.447], ["C", 0.0, 0.8333, 0.447], ["C", 0.0, 0.3333, 0.447], ["Si", 0.1667, 0.6667, 0.4082], ["Si", 0.3333, 0.0, 0.4082], ["Si", 0.1667, 0.1667, 0.4082], ["Si", 0.3333, 0.5, 0.4082], ["Si", 0.5, 0.8333, 0.4082], ["Si", 0.5, 0.3333, 0.4082], ["Si", 0.6667, 0.6667, 0.4082], ["Si", 0.8333, 0.0, 0.4082], ["Si", 0.6667, 0.1667, 0.4082], ["Si", 0.8333, 0.5, 0.4082], ["Si", 0.0, 0.8333, 0.4082], ["Si", 0.0, 0.3333, 0.4082], ["C", 1.0, 0.5, 0.3954], ["C", 0.1667, 0.8333, 0.3954], ["C", 0.0, 0.0, 0.3954], ["C", 0.1667, 0.3333, 0.3954], ["C", 0.3333, 0.6667, 0.3954], ["C", 0.3333, 0.1667, 0.3954], ["C", 0.5, 0.5, 0.3954], ["C", 0.6667, 0.8333, 0.3954], ["C", 0.5, 1.0, 0.3954], ["C", 0.6667, 0.3333, 0.3954], ["C", 0.8333, 0.6667, 0.3954], ["C", 0.8333, 0.1667, 0.3954], ["Si", 1.0, 0.5, 0.3564], ["Si", 0.1667, 0.8333, 0.3564], ["Si", 0.0, 0.0, 0.3564], ["Si", 0.1667, 0.3333, 0.3564], ["Si", 0.3333, 0.6667, 0.3564], ["Si", 0.3333, 0.1667, 0.3564], ["Si", 0.5, 0.5, 0.3564], ["Si", 0.6667, 0.8333, 0.3564], ["Si", 0.5, 1.0, 0.3564], ["Si", 0.6667, 0.3333, 0.3564], ["Si", 0.8333, 0.6667, 0.3564], ["Si", 0.8333, 0.1667, 0.3564], ["C", 0.1667, 0.6667, 0.3435], ["C", 0.3333, 0.0, 0.3435], ["C", 0.1667, 0.1667, 0.3435], ["C", 0.3333, 0.5, 0.3435], ["C", 0.5, 0.8333, 0.3435], ["C", 0.5, 0.3333, 0.3435], ["C", 0.6667, 0.6667, 0.3435], ["C", 0.8333, 0.0, 0.3435], ["C", 0.6667, 0.1667, 0.3435], ["C", 0.8333, 0.5, 0.3435], ["C", 0.0, 0.8333, 0.3435], ["C", 0.0, 0.3333, 0.3435], ["H", 0.1667, 0.6667, 0.3215], ["H", 0.3333, 0.0, 0.3215], ["H", 0.1667, 0.1667, 0.3215], ["H", 0.3333, 0.5, 0.3215], ["H", 0.5, 0.8333, 0.3215], ["H", 0.5, 0.3333, 0.3215], ["H", 0.6667, 0.6667, 0.3215], ["H", 0.8333, 0.0, 0.3215], ["H", 0.6667, 0.1667, 0.3215], ["H", 0.8333, 0.5, 0.3215], ["H", 0.0, 0.8333, 0.3215], ["H", 0.0, 0.3333, 0.3215], ["Si", 0.999, 0.4992, 0.9986], ["Si", 0.1676, 0.8347, 0.0077], ["Si", 0.9994, 0.0005, 0.0003], ["Si", 0.168, 0.3387, 0.9997], ["Si", 0.3378, 0.6705, 0.0008], ["Si", 0.3317, 0.1741, 0.9982], ["Si", 0.5019, 0.5043, 0.0002], ["Si", 0.6692, 0.8362, 0.0003], ["Si", 0.5018, 0.0025, 0.9984], ["Si", 0.6638, 0.3318, 0.9981], ["Si", 0.8316, 0.6639, 0.0007], ["Si", 0.8339, 0.1671, 0.9981], ["C", 0.1668, 0.6667, 0.0131], ["C", 0.3343, 0.0049, 0.0117], ["C", 0.1661, 0.1696, 0.0124], ["C", 0.3345, 0.5027, 0.0134], ["C", 0.502, 0.8378, 0.013], ["C", 0.4996, 0.3346, 0.0127], ["C", 0.6686, 0.6689, 0.0136], ["C", 0.8345, 0.0018, 0.0133], ["C", 0.6662, 0.1675, 0.0118], ["C", 0.8324, 0.4978, 0.0122], ["C", 0.9993, 0.8323, 0.0135], ["C", 0.0004, 0.3356, 0.0124], ["Si", 0.1663, 0.6655, 0.0525], ["Si", 0.3347, 0.0022, 0.052], ["Si", 0.1667, 0.1681, 0.0514], ["Si", 0.3337, 0.5001, 0.0519], ["Si", 0.5012, 0.8347, 0.0517], ["Si", 0.5, 0.3336, 0.0513], ["Si", 0.6666, 0.6667, 0.0519], ["Si", 0.8335, 0.0009, 0.0516], ["Si", 0.667, 0.1668, 0.0509], ["Si", 0.8323, 0.4983, 0.0513], ["Si", 0.999, 0.833, 0.0528], ["Si", 0.9995, 0.3332, 0.0512], ["C", 0.1667, 0.5, 0.0646], ["C", 0.3333, 0.8333, 0.0646], ["C", 0.1667, 1.0, 0.0646], ["C", 0.3333, 0.3333, 0.0646], ["C", 0.5, 0.6667, 0.0646], ["C", 0.5, 0.1667, 0.0646], ["C", 0.6667, 0.5, 0.0646], ["C", 0.8333, 0.8333, 0.0646], ["C", 0.6667, 1.0, 0.0646], ["C", 0.8333, 0.3333, 0.0646], ["C", 0.0, 0.6667, 0.0646], ["C", 0.0, 0.1667, 0.0646], ["Si", 0.1667, 0.5, 0.1036], ["Si", 0.3333, 0.8333, 0.1036], ["Si", 0.1667, 1.0, 0.1036], ["Si", 0.3333, 0.3333, 0.1036], ["Si", 0.5, 0.6667, 0.1036], ["Si", 0.5, 0.1667, 0.1036], ["Si", 0.6667, 0.5, 0.1036], ["Si", 0.8333, 0.8333, 0.1036], ["Si", 0.6667, 1.0, 0.1036], ["Si", 0.8333, 0.3333, 0.1036], ["Si", 0.0, 0.6667, 0.1036], ["Si", 0.0, 0.1667, 0.1036], ["C", 0.1667, 0.6667, 0.1165], ["C", 0.3333, 0.0, 0.1165], ["C", 0.1667, 0.1667, 0.1165], ["C", 0.3333, 0.5, 0.1165], ["C", 0.5, 0.8333, 0.1165], ["C", 0.5, 0.3333, 0.1165], ["C", 0.6667, 0.6667, 0.1165], ["C", 0.8333, 0.0, 0.1165], ["C", 0.6667, 0.1667, 0.1165], ["C", 0.8333, 0.5, 0.1165], ["C", 0.0, 0.8333, 0.1165], ["C", 0.0, 0.3333, 0.1165], ["Si", 0.1667, 0.6667, 0.1553], ["Si", 0.3333, 0.0, 0.1553], ["Si", 0.1667, 0.1667, 0.1553], ["Si", 0.3333, 0.5, 0.1553], ["Si", 0.5, 0.8333, 0.1553], ["Si", 0.5, 0.3333, 0.1553], ["Si", 0.6667, 0.6667, 0.1553], ["Si", 0.8333, 0.0, 0.1553], ["Si", 0.6667, 0.1667, 0.1553], ["Si", 0.8333, 0.5, 0.1553], ["Si", 0.0, 0.8333, 0.1553], ["Si", 0.0, 0.3333, 0.1553], ["C", 1.0, 0.5, 0.1682], ["C", 0.1667, 0.8333, 0.1682], ["C", 0.0, 0.0, 0.1682], ["C", 0.1667, 0.3333, 0.1682], ["C", 0.3333, 0.6667, 0.1682], ["C", 0.3333, 0.1667, 0.1682], ["C", 0.5, 0.5, 0.1682], ["C", 0.6667, 0.8333, 0.1682], ["C", 0.5, 1.0, 0.1682], ["C", 0.6667, 0.3333, 0.1682], ["C", 0.8333, 0.6667, 0.1682], ["C", 0.8333, 0.1667, 0.1682], ["Si", 1.0, 0.5, 0.2071], ["Si", 0.1667, 0.8333, 0.2071], ["Si", 0.0, 0.0, 0.2071], ["Si", 0.1667, 0.3333, 0.2071], ["Si", 0.3333, 0.6667, 0.2071], ["Si", 0.3333, 0.1667, 0.2071], ["Si", 0.5, 0.5, 0.2071], ["Si", 0.6667, 0.8333, 0.2071], ["Si", 0.5, 1.0, 0.2071], ["Si", 0.6667, 0.3333, 0.2071], ["Si", 0.8333, 0.6667, 0.2071], ["Si", 0.8333, 0.1667, 0.2071], ["C", 0.1667, 0.6667, 0.2201], ["C", 0.3333, 0.0, 0.2201], ["C", 0.1667, 0.1667, 0.2201], ["C", 0.3333, 0.5, 0.2201], ["C", 0.5, 0.8333, 0.2201], ["C", 0.5, 0.3333, 0.2201], ["C", 0.6667, 0.6667, 0.2201], ["C", 0.8333, 0.0, 0.2201], ["C", 0.6667, 0.1667, 0.2201], ["C", 0.8333, 0.5, 0.2201], ["C", 0.0, 0.8333, 0.2201], ["C", 0.0, 0.3333, 0.2201], ["H", 0.1667, 0.6667, 0.2421], ["H", 0.3333, 0.0, 0.2421], ["H", 0.1667, 0.1667, 0.2421], ["H", 0.3333, 0.5, 0.2421], ["H", 0.5, 0.8333, 0.2421], ["H", 0.5, 0.3333, 0.2421], ["H", 0.6667, 0.6667, 0.2421], ["H", 0.8333, 0.0, 0.2421], ["H", 0.6667, 0.1667, 0.2421], ["H", 0.8333, 0.5, 0.2421], ["H", 0.0, 0.8333, 0.2421], ["H", 0.0, 0.3333, 0.2421], ["Mg", 0.0306, 0.5233, 0.6755], ["O", 0.1774, 0.6933, 0.9184], ["Ca", 0.7151, 0.9795, 0.8954], ["O", 0.9376, 0.4571, 0.8178], ["Ca", 0.9896, 0.8323, 0.6297], ["O", 0.0783, 0.2737, 0.7153], ["O", 0.5154, 0.1796, 0.6539], ["Ca", 0.3369, 0.5007, 0.6242], ["Mg", 0.8351, 0.0115, 0.6212], ["O", 0.3402, 0.9884, 0.7017], ["O", 0.1738, 0.4991, 0.6529], ["O", 0.3553, 0.8472, 0.651], ["Mg", 0.5015, 0.8315, 0.9485], ["Mg", 0.6537, 0.4954, 0.9455], ["Mg", 0.3809, 0.7096, 0.6747], ["Mg", 0.8773, 0.8258, 0.889], ["Ca", 0.5116, 0.4699, 0.7433], ["O", 0.6517, 0.3302, 0.9644], ["Ca", 0.4717, 0.0209, 0.8529], ["O", 0.5147, 0.2601, 0.8492], ["O", 0.9944, 0.1592, 0.6443], ["O", 0.0676, 0.0397, 0.7605], ["Mg", 0.2295, 0.8717, 0.8958], ["O", 0.6723, 0.8438, 0.5976], ["O", 0.6662, 0.8334, 0.967], ["Mg", 0.7461, 0.3423, 0.738], ["O", 0.5166, 0.0101, 0.5978], ["Mg", 0.9454, 0.5962, 0.7907], ["O", 0.3328, 0.1839, 0.9647], ["O", 0.539, 0.8668, 0.6976], ["O", 0.9936, 0.9811, 0.9676], ["Mg", 0.6756, 0.6827, 0.6181], ["Ca", 0.1722, 0.9144, 0.7775], ["Mg", 0.1383, 0.1772, 0.7924], ["Mg", 0.6982, 0.9028, 0.6708], ["O", 0.5155, 0.5177, 0.597], ["O", 0.7652, 0.6587, 0.9161], ["O", 0.9516, 0.1248, 0.8106], ["Ca", 0.3421, 0.0105, 0.6227], ["Mg", 0.4507, 0.1492, 0.7303], ["Ca", 0.9643, 0.6336, 0.9333], ["O", 0.7076, 0.1234, 0.8653], ["O", 0.8696, 0.2933, 0.7589], ["Ca", 0.0271, 0.9545, 0.8376], ["O", 0.8841, 0.4924, 0.7114], ["O", 0.0504, 0.6753, 0.7572], ["O", 0.0503, 0.829, 0.8761], ["O", 0.3527, 0.2555, 0.7136], ["O", 0.228, 0.0829, 0.8128], ["O", 0.7997, 0.8305, 0.6482], ["Mg", 0.514, 0.849, 0.6217], ["Mg", 0.6856, 0.1798, 0.6233], ["O", 0.5058, 0.5092, 0.9669], ["Ca", 0.8395, 0.8976, 0.7718], ["O", 0.3192, 0.3099, 0.6521], ["O", 0.0038, 0.7689, 0.8119], ["O", 0.6878, 0.5232, 0.6468], ["Ca", 0.1715, 0.6675, 0.6235], ["Ca", 0.7059, 0.3657, 0.6774], ["O", 0.4964, 0.3703, 0.9178], ["O", 0.1786, 0.352, 0.9658], ["O", 0.3968, 0.0637, 0.9036], ["O", 0.832, 0.6623, 0.5981], ["Ca", 0.2756, 0.4148, 0.6883], ["Ca", 0.5354, 0.5905, 0.901], ["Mg", 0.8906, 0.2686, 0.7971], ["O", 0.4082, 0.0105, 0.7635], ["Mg", 0.9035, 0.6641, 0.731], ["Ca", 0.5041, 0.3422, 0.6243], ["O", 0.1574, 0.3307, 0.5983], ["Mg", 0.4543, 0.2462, 0.8867], ["O", 0.5133, 0.6893, 0.6481], ["Ca", 0.0044, 0.157, 0.9414], ["Ca", 0.4443, 0.2469, 0.798], ["O", 0.8565, 0.3653, 0.6474], ["Ca", 0.8192, 0.1237, 0.7228], ["Mg", 0.4727, 0.1532, 0.9426], ["O", 0.6755, 0.3317, 0.5983], ["Mg", 0.6331, 0.6318, 0.67], ["Mg", 0.9991, 0.329, 0.6262], ["O", 0.4913, 0.9995, 0.9647], ["O", 0.2228, 0.6299, 0.7038], ["Mg", 0.783, 0.0458, 0.836], ["O", 0.8366, 0.174, 0.5984], ["O", 0.9932, 0.4943, 0.5983], ["O", 0.6807, 0.1286, 0.8105], ["O", 0.3391, 0.6775, 0.9679], ["Ca", 0.3751, 0.8386, 0.7291], ["O", 0.0157, 0.514, 0.9654], ["O", 0.5252, 0.5941, 0.7043], ["Mg", 0.8222, 0.8281, 0.9465], ["O", 0.303, 0.7921, 0.8651], ["Mg", 0.1901, 0.5383, 0.9443], ["O", 0.3058, 0.3304, 0.7723], ["O", 0.3529, 0.6861, 0.5975], ["O", 0.3203, 0.1747, 0.5977], ["O", 0.64, 0.1861, 0.7114], ["Mg", 0.8322, 0.4996, 0.621], ["Mg", 0.1912, 0.215, 0.7388], ["O", 0.831, 0.6642, 0.9672], ["O", 0.8403, 0.1659, 0.9655], ["Mg", 0.347, 0.167, 0.6761], ["Mg", 0.5241, 0.0256, 0.677], ["O", 0.1749, 0.0072, 0.6561], ["O", 0.7517, 0.6923, 0.7471], ["O", 0.8036, 0.9004, 0.8586], ["O", 0.0337, 0.6877, 0.6575], ["O", 0.1616, 0.8374, 0.5978], ["Mg", 0.6034, 0.0542, 0.7739], ["Ca", 0.0247, 0.0668, 0.6807], ["Mg", 0.159, 0.1725, 0.6227], ["Mg", 0.6509, 0.7906, 0.7228], ["Mg", 0.2019, 0.853, 0.6744], ["Ca", 0.7396, 0.3141, 0.8431], ["O", 0.5874, 0.3237, 0.7593], ["O", 0.9999, 0.0059, 0.5985], ["Mg", 0.3195, 0.6772, 0.896], ["Mg", 0.3467, 0.3711, 0.9436], ["Ca", 0.0824, 0.6829, 0.8457], ["O", 0.6642, 0.0172, 0.6455], ["Ca", 0.0708, 0.4792, 0.736], ["O", 0.8885, 0.9648, 0.9157], ["O", 0.2956, 0.4912, 0.915], ["O", 0.5174, 0.7884, 0.9102], ["O", 0.8233, 0.9375, 0.7035], ["O", 0.6617, 0.931, 0.7546]]}, "structure_after_r2scan": {"lattice_angstrom": [[9.228, 5.328, 0.0], [-9.228, 5.328, 0.0], [0.0, 0.0, 48.628]], "sites_fractional": [["Si", 0.9988, 0.4971, 0.5639], ["Si", 0.1661, 0.8332, 0.5631], ["Si", 0.0, 0.0012, 0.5639], ["Si", 0.1647, 0.3316, 0.5637], ["Si", 0.3384, 0.6704, 0.5631], ["Si", 0.3305, 0.1672, 0.5635], ["Si", 0.5046, 0.5033, 0.5634], ["Si", 0.6688, 0.8346, 0.5638], ["Si", 0.5048, 0.0016, 0.5635], ["Si", 0.6707, 0.3321, 0.564], ["Si", 0.8327, 0.6643, 0.5639], ["Si", 0.8351, 0.1672, 0.5644], ["C", 0.1673, 0.6657, 0.5512], ["C", 0.3353, 0.0013, 0.5513], ["C", 0.1659, 0.1668, 0.5504], ["C", 0.3343, 0.4997, 0.5513], ["C", 0.5032, 0.8354, 0.5503], ["C", 0.5019, 0.3333, 0.5516], ["C", 0.6692, 0.6687, 0.5505], ["C", 0.8342, 0.0011, 0.551], ["C", 0.6695, 0.1672, 0.5507], ["C", 0.8342, 0.4997, 0.5508], ["C", 0.999, 0.8331, 0.551], ["C", 0.0001, 0.3328, 0.5508], ["Si", 0.1665, 0.6661, 0.5121], ["Si", 0.3339, 0.0003, 0.5121], ["Si", 0.1663, 0.1666, 0.5118], ["Si", 0.3333, 0.4997, 0.5121], ["Si", 0.5008, 0.8338, 0.5117], ["Si", 0.5004, 0.3332, 0.5122], ["Si", 0.6673, 0.6673, 0.5119], ["Si", 0.8333, 0.0003, 0.5121], ["Si", 0.6674, 0.1668, 0.5119], ["Si", 0.8334, 0.4998, 0.512], ["Si", 0.9993, 0.8332, 0.5121], ["Si", 0.9997, 0.333, 0.512], ["C", 0.1667, 0.5, 0.4989], ["C", 0.3333, 0.8333, 0.4989], ["C", 0.1667, 1.0, 0.4989], ["C", 0.3333, 0.3333, 0.4989], ["C", 0.5, 0.6667, 0.4989], ["C", 0.5, 0.1667, 0.4989], ["C", 0.6667, 0.5, 0.4989], ["C", 0.8333, 0.8333, 0.4989], ["C", 0.6667, 1.0, 0.4989], ["C", 0.8333, 0.3333, 0.4989], ["C", 0.0, 0.6667, 0.4989], ["C", 0.0, 0.1667, 0.4989], ["Si", 0.1667, 0.5, 0.46], ["Si", 0.3333, 0.8333, 0.46], ["Si", 0.1667, 1.0, 0.46], ["Si", 0.3333, 0.3333, 0.46], ["Si", 0.5, 0.6667, 0.46], ["Si", 0.5, 0.1667, 0.46], ["Si", 0.6667, 0.5, 0.46], ["Si", 0.8333, 0.8333, 0.46], ["Si", 0.6667, 1.0, 0.46], ["Si", 0.8333, 0.3333, 0.46], ["Si", 0.0, 0.6667, 0.46], ["Si", 0.0, 0.1667, 0.46], ["C", 0.1667, 0.6667, 0.447], ["C", 0.3333, 0.0, 0.447], ["C", 0.1667, 0.1667, 0.447], ["C", 0.3333, 0.5, 0.447], ["C", 0.5, 0.8333, 0.447], ["C", 0.5, 0.3333, 0.447], ["C", 0.6667, 0.6667, 0.447], ["C", 0.8333, 0.0, 0.447], ["C", 0.6667, 0.1667, 0.447], ["C", 0.8333, 0.5, 0.447], ["C", 0.0, 0.8333, 0.447], ["C", 0.0, 0.3333, 0.447], ["Si", 0.1667, 0.6667, 0.4082], ["Si", 0.3333, 0.0, 0.4082], ["Si", 0.1667, 0.1667, 0.4082], ["Si", 0.3333, 0.5, 0.4082], ["Si", 0.5, 0.8333, 0.4082], ["Si", 0.5, 0.3333, 0.4082], ["Si", 0.6667, 0.6667, 0.4082], ["Si", 0.8333, 0.0, 0.4082], ["Si", 0.6667, 0.1667, 0.4082], ["Si", 0.8333, 0.5, 0.4082], ["Si", 0.0, 0.8333, 0.4082], ["Si", 0.0, 0.3333, 0.4082], ["C", 1.0, 0.5, 0.3954], ["C", 0.1667, 0.8333, 0.3954], ["C", 0.0, 0.0, 0.3954], ["C", 0.1667, 0.3333, 0.3954], ["C", 0.3333, 0.6667, 0.3954], ["C", 0.3333, 0.1667, 0.3954], ["C", 0.5, 0.5, 0.3954], ["C", 0.6667, 0.8333, 0.3954], ["C", 0.5, 1.0, 0.3954], ["C", 0.6667, 0.3333, 0.3954], ["C", 0.8333, 0.6667, 0.3954], ["C", 0.8333, 0.1667, 0.3954], ["Si", 1.0, 0.5, 0.3564], ["Si", 0.1667, 0.8333, 0.3564], ["Si", 0.0, 0.0, 0.3564], ["Si", 0.1667, 0.3333, 0.3564], ["Si", 0.3333, 0.6667, 0.3564], ["Si", 0.3333, 0.1667, 0.3564], ["Si", 0.5, 0.5, 0.3564], ["Si", 0.6667, 0.8333, 0.3564], ["Si", 0.5, 1.0, 0.3564], ["Si", 0.6667, 0.3333, 0.3564], ["Si", 0.8333, 0.6667, 0.3564], ["Si", 0.8333, 0.1667, 0.3564], ["C", 0.1667, 0.6667, 0.3435], ["C", 0.3333, 0.0, 0.3435], ["C", 0.1667, 0.1667, 0.3435], ["C", 0.3333, 0.5, 0.3435], ["C", 0.5, 0.8333, 0.3435], ["C", 0.5, 0.3333, 0.3435], ["C", 0.6667, 0.6667, 0.3435], ["C", 0.8333, 0.0, 0.3435], ["C", 0.6667, 0.1667, 0.3435], ["C", 0.8333, 0.5, 0.3435], ["C", 0.0, 0.8333, 0.3435], ["C", 0.0, 0.3333, 0.3435], ["H", 0.1667, 0.6667, 0.3215], ["H", 0.3333, 0.0, 0.3215], ["H", 0.1667, 0.1667, 0.3215], ["H", 0.3333, 0.5, 0.3215], ["H", 0.5, 0.8333, 0.3215], ["H", 0.5, 0.3333, 0.3215], ["H", 0.6667, 0.6667, 0.3215], ["H", 0.8333, 0.0, 0.3215], ["H", 0.6667, 0.1667, 0.3215], ["H", 0.8333, 0.5, 0.3215], ["H", 0.0, 0.8333, 0.3215], ["H", 0.0, 0.3333, 0.3215], ["Si", 0.9973, 0.4963, 0.999], ["Si", 0.1661, 0.8325, 0.0074], ["Si", 0.9979, 0.9975, 0.0003], ["Si", 0.1655, 0.3349, 0.9997], ["Si", 0.335, 0.6674, 0.0006], ["Si", 0.3297, 0.1703, 0.9984], ["Si", 0.4995, 0.5017, 0.9998], ["Si", 0.6674, 0.8336, 1.0], ["Si", 0.4999, 0.9998, 0.9983], ["Si", 0.6626, 0.329, 0.998], ["Si", 0.8302, 0.6613, 0.0007], ["Si", 0.8322, 0.1647, 0.9979], ["C", 0.1653, 0.6647, 0.013], ["C", 0.3331, 0.0025, 0.0118], ["C", 0.1644, 0.1666, 0.0124], ["C", 0.3326, 0.5001, 0.0131], ["C", 0.5002, 0.8349, 0.0127], ["C", 0.4984, 0.3328, 0.0123], ["C", 0.6666, 0.6665, 0.0131], ["C", 0.8328, 0.9994, 0.013], ["C", 0.6649, 0.1651, 0.0116], ["C", 0.8308, 0.4954, 0.0122], ["C", 0.9978, 0.83, 0.0134], ["C", 0.9986, 0.3325, 0.0124], ["Si", 0.1661, 0.6654, 0.0525], ["Si", 0.3343, 0.0015, 0.052], ["Si", 0.1663, 0.1675, 0.0514], ["Si", 0.3335, 0.4998, 0.0517], ["Si", 0.501, 0.8342, 0.0515], ["Si", 0.4997, 0.3334, 0.0511], ["Si", 0.6662, 0.6662, 0.0517], ["Si", 0.8332, 0.0006, 0.0514], ["Si", 0.6667, 0.1663, 0.0508], ["Si", 0.832, 0.4978, 0.0513], ["Si", 0.9988, 0.8326, 0.0527], ["Si", 0.9991, 0.3326, 0.0512], ["C", 0.1667, 0.5, 0.0646], ["C", 0.3333, 0.8333, 0.0646], ["C", 0.1667, 1.0, 0.0646], ["C", 0.3333, 0.3333, 0.0646], ["C", 0.5, 0.6667, 0.0646], ["C", 0.5, 0.1667, 0.0646], ["C", 0.6667, 0.5, 0.0646], ["C", 0.8333, 0.8333, 0.0646], ["C", 0.6667, 1.0, 0.0646], ["C", 0.8333, 0.3333, 0.0646], ["C", 0.0, 0.6667, 0.0646], ["C", 0.0, 0.1667, 0.0646], ["Si", 0.1667, 0.5, 0.1036], ["Si", 0.3333, 0.8333, 0.1036], ["Si", 0.1667, 1.0, 0.1036], ["Si", 0.3333, 0.3333, 0.1036], ["Si", 0.5, 0.6667, 0.1036], ["Si", 0.5, 0.1667, 0.1036], ["Si", 0.6667, 0.5, 0.1036], ["Si", 0.8333, 0.8333, 0.1036], ["Si", 0.6667, 1.0, 0.1036], ["Si", 0.8333, 0.3333, 0.1036], ["Si", 0.0, 0.6667, 0.1036], ["Si", 0.0, 0.1667, 0.1036], ["C", 0.1667, 0.6667, 0.1165], ["C", 0.3333, 0.0, 0.1165], ["C", 0.1667, 0.1667, 0.1165], ["C", 0.3333, 0.5, 0.1165], ["C", 0.5, 0.8333, 0.1165], ["C", 0.5, 0.3333, 0.1165], ["C", 0.6667, 0.6667, 0.1165], ["C", 0.8333, 0.0, 0.1165], ["C", 0.6667, 0.1667, 0.1165], ["C", 0.8333, 0.5, 0.1165], ["C", 0.0, 0.8333, 0.1165], ["C", 0.0, 0.3333, 0.1165], ["Si", 0.1667, 0.6667, 0.1553], ["Si", 0.3333, 0.0, 0.1553], ["Si", 0.1667, 0.1667, 0.1553], ["Si", 0.3333, 0.5, 0.1553], ["Si", 0.5, 0.8333, 0.1553], ["Si", 0.5, 0.3333, 0.1553], ["Si", 0.6667, 0.6667, 0.1553], ["Si", 0.8333, 0.0, 0.1553], ["Si", 0.6667, 0.1667, 0.1553], ["Si", 0.8333, 0.5, 0.1553], ["Si", 0.0, 0.8333, 0.1553], ["Si", 0.0, 0.3333, 0.1553], ["C", 1.0, 0.5, 0.1682], ["C", 0.1667, 0.8333, 0.1682], ["C", 0.0, 0.0, 0.1682], ["C", 0.1667, 0.3333, 0.1682], ["C", 0.3333, 0.6667, 0.1682], ["C", 0.3333, 0.1667, 0.1682], ["C", 0.5, 0.5, 0.1682], ["C", 0.6667, 0.8333, 0.1682], ["C", 0.5, 1.0, 0.1682], ["C", 0.6667, 0.3333, 0.1682], ["C", 0.8333, 0.6667, 0.1682], ["C", 0.8333, 0.1667, 0.1682], ["Si", 1.0, 0.5, 0.2071], ["Si", 0.1667, 0.8333, 0.2071], ["Si", 0.0, 0.0, 0.2071], ["Si", 0.1667, 0.3333, 0.2071], ["Si", 0.3333, 0.6667, 0.2071], ["Si", 0.3333, 0.1667, 0.2071], ["Si", 0.5, 0.5, 0.2071], ["Si", 0.6667, 0.8333, 0.2071], ["Si", 0.5, 1.0, 0.2071], ["Si", 0.6667, 0.3333, 0.2071], ["Si", 0.8333, 0.6667, 0.2071], ["Si", 0.8333, 0.1667, 0.2071], ["C", 0.1667, 0.6667, 0.2201], ["C", 0.3333, 0.0, 0.2201], ["C", 0.1667, 0.1667, 0.2201], ["C", 0.3333, 0.5, 0.2201], ["C", 0.5, 0.8333, 0.2201], ["C", 0.5, 0.3333, 0.2201], ["C", 0.6667, 0.6667, 0.2201], ["C", 0.8333, 0.0, 0.2201], ["C", 0.6667, 0.1667, 0.2201], ["C", 0.8333, 0.5, 0.2201], ["C", 0.0, 0.8333, 0.2201], ["C", 0.0, 0.3333, 0.2201], ["H", 0.1667, 0.6667, 0.2421], ["H", 0.3333, 0.0, 0.2421], ["H", 0.1667, 0.1667, 0.2421], ["H", 0.3333, 0.5, 0.2421], ["H", 0.5, 0.8333, 0.2421], ["H", 0.5, 0.3333, 0.2421], ["H", 0.6667, 0.6667, 0.2421], ["H", 0.8333, 0.0, 0.2421], ["H", 0.6667, 0.1667, 0.2421], ["H", 0.8333, 0.5, 0.2421], ["H", 0.0, 0.8333, 0.2421], ["H", 0.0, 0.3333, 0.2421], ["Mg", 0.0151, 0.5146, 0.6728], ["O", 0.1612, 0.672, 0.9176], ["Ca", 0.706, 0.9651, 0.896], ["O", 0.9118, 0.4142, 0.8169], ["Ca", 0.9912, 0.8291, 0.625], ["O", 0.0302, 0.2391, 0.7158], ["O", 0.5064, 0.1631, 0.6523], ["Ca", 0.3351, 0.4965, 0.6217], ["Mg", 0.8359, 0.0096, 0.6217], ["O", 0.3176, 0.9668, 0.6995], ["O", 0.1705, 0.495, 0.6513], ["O", 0.3461, 0.8297, 0.6497], ["Mg", 0.4969, 0.826, 0.9489], ["Mg", 0.6477, 0.4872, 0.946], ["Mg", 0.3545, 0.6734, 0.675], ["Mg", 0.8667, 0.8088, 0.8897], ["Ca", 0.4571, 0.4291, 0.7413], ["O", 0.651, 0.3256, 0.9641], ["Ca", 0.4525, 0.9957, 0.8532], ["O", 0.4895, 0.2327, 0.8485], ["O", 0.0147, 0.1714, 0.6464], ["O", 0.0318, 0.9958, 0.7586], ["Mg", 0.2144, 0.8515, 0.8958], ["O", 0.6708, 0.8364, 0.5977], ["O", 0.6638, 0.8298, 0.9664], ["Mg", 0.7074, 0.3078, 0.7376], ["O", 0.5172, 0.0051, 0.5974], ["Mg", 0.9218, 0.5581, 0.7918], ["O", 0.3291, 0.1771, 0.9647], ["O", 0.5132, 0.8398, 0.6962], ["O", 0.9922, 0.977, 0.9674], ["Mg", 0.676, 0.6775, 0.6215], ["Ca", 0.1386, 0.8754, 0.777], ["Mg", 0.0991, 0.1339, 0.7907], ["Mg", 0.6681, 0.8534, 0.6689], ["O", 0.5172, 0.5139, 0.597], ["O", 0.756, 0.6438, 0.9159], ["O", 0.9132, 0.0808, 0.8084], ["Ca", 0.3403, 0.0008, 0.6217], ["Mg", 0.4153, 0.1184, 0.7294], ["Ca", 0.9523, 0.6141, 0.9342], ["O", 0.6908, 0.0985, 0.8647], ["O", 0.8264, 0.2518, 0.7579], ["Ca", 0.9982, 0.9151, 0.8366], ["O", 0.8453, 0.4635, 0.7117], ["O", 0.0067, 0.6382, 0.7572], ["O", 0.0351, 0.806, 0.8756], ["O", 0.3114, 0.2199, 0.7122], ["O", 0.1935, 0.0468, 0.8113], ["O", 0.8196, 0.8499, 0.6457], ["Mg", 0.5119, 0.8413, 0.621], ["Mg", 0.6824, 0.1686, 0.6233], ["O", 0.5005, 0.5043, 0.9662], ["Ca", 0.7981, 0.8619, 0.7677], ["O", 0.3503, 0.3321, 0.6533], ["O", 0.9844, 0.7283, 0.8134], ["O", 0.6745, 0.5113, 0.6485], ["Ca", 0.1696, 0.6614, 0.6213], ["Ca", 0.6919, 0.3423, 0.6766], ["O", 0.4884, 0.3536, 0.9176], ["O", 0.1733, 0.3434, 0.9657], ["O", 0.3834, 0.0439, 0.903], ["O", 0.8252, 0.6535, 0.5979], ["Ca", 0.1933, 0.3469, 0.6823], ["Ca", 0.5257, 0.5777, 0.9025], ["Mg", 0.8556, 0.2264, 0.7957], ["O", 0.3734, 0.9782, 0.7624], ["Mg", 0.8579, 0.6279, 0.7317], ["Ca", 0.5079, 0.333, 0.6219], ["O", 0.1559, 0.3243, 0.5976], ["Mg", 0.4367, 0.2264, 0.8864], ["O", 0.5128, 0.6762, 0.6478], ["Ca", 0.9988, 0.1488, 0.9415], ["Ca", 0.4074, 0.2121, 0.7962], ["O", 0.8524, 0.3552, 0.6472], ["Ca", 0.7768, 0.0823, 0.7206], ["Mg", 0.468, 0.1465, 0.9427], ["O", 0.681, 0.3278, 0.598], ["Mg", 0.5232, 0.5225, 0.6693], ["Mg", 0.9974, 0.3248, 0.6246], ["O", 0.4877, 0.9948, 0.9645], ["O", 0.178, 0.6195, 0.7015], ["Mg", 0.7552, 0.0099, 0.8357], ["O", 0.837, 0.1682, 0.5985], ["O", 0.9905, 0.4872, 0.5977], ["O", 0.6457, 0.0883, 0.8103], ["O", 0.3338, 0.6716, 0.9674], ["Ca", 0.3478, 0.8141, 0.7272], ["O", 0.0125, 0.5068, 0.9657], ["O", 0.4467, 0.5541, 0.7034], ["Mg", 0.8208, 0.8224, 0.9471], ["O", 0.2873, 0.7672, 0.8647], ["Mg", 0.1841, 0.5249, 0.9451], ["O", 0.2611, 0.2911, 0.7707], ["O", 0.3532, 0.6824, 0.5967], ["O", 0.318, 0.1682, 0.5974], ["O", 0.6085, 0.1571, 0.7098], ["Mg", 0.8345, 0.4994, 0.6224], ["Mg", 0.1469, 0.176, 0.7371], ["O", 0.8286, 0.6594, 0.967], ["O", 0.8374, 0.1622, 0.965], ["Mg", 0.3348, 0.1497, 0.6752], ["Mg", 0.5069, 0.001, 0.6759], ["O", 0.1704, 0.0015, 0.6529], ["O", 0.6975, 0.649, 0.745], ["O", 0.7801, 0.8697, 0.8591], ["O", 0.0182, 0.6734, 0.6527], ["O", 0.1626, 0.8328, 0.5965], ["Mg", 0.5669, 0.0171, 0.7735], ["Ca", 0.98, 0.0026, 0.6773], ["Mg", 0.1569, 0.1628, 0.6215], ["Mg", 0.6039, 0.7478, 0.7209], ["Mg", 0.1869, 0.83, 0.6725], ["Ca", 0.7125, 0.2819, 0.8415], ["O", 0.5441, 0.2896, 0.7572], ["O", 0.9992, 0.0074, 0.5976], ["Mg", 0.3087, 0.6603, 0.8965], ["Mg", 0.3405, 0.3566, 0.9443], ["Ca", 0.0637, 0.6497, 0.8475], ["O", 0.6616, 0.0031, 0.6462], ["Ca", 0.03, 0.4489, 0.7341], ["O", 0.8854, 0.9556, 0.9153], ["O", 0.2851, 0.4744, 0.9145], ["O", 0.5068, 0.7755, 0.9104], ["O", 0.7881, 0.8908, 0.7037], ["O", 0.615, 0.8902, 0.7531]]}, "definitions": "The barrier for holes is the channel's valence edge less the insulator's, and that for electrons is the insulator's conduction edge less the channel's. By our own rule, the glass's valence edge passes over one filled level for every 20 anions, which in oxides usually puts it 0.2 to 0.7 eV under the highest, and with nitrogen can put it further. Its conduction edge passes over up to as many empty levels that are spread over fewer than ten atoms.", "run_times": ["r²SCAN and HSE06 on the channel's crystal (8 atoms): 8 s on 16 vCPUs (Intel Xeon).", "melt, quench and vibrations of the glass with PET-MAD, 6 runs (120 atoms): 1,305 to 1,945 s each on 4 vCPUs (AMD EPYC, Intel Xeon).", "r²SCAN relaxation of the glass in the DFT code, 6 runs (120 atoms): 197 to 710 s each on 16 vCPUs (Intel Xeon).", "levels of the glass in the DFT code, once with HSE06 and twice with dielectric-dependent PBE0, 6 runs (120 atoms): 541 to 1,906 s each on 16 vCPUs (Intel Xeon).", "melt and quench of the insulator on the channel with PET-MAD, 10 runs (294 atoms): 985 to 1,802 s each on 16 vCPUs (AMD EPYC, Intel Xeon).", "r²SCAN relaxation of the stack in the DFT code, 10 runs (390 atoms): 245 to 599 s each on 16 vCPUs (Intel Xeon)."]}